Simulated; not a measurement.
{"formula": "MgCdSi2P4", "space_group": "I-4", "property": "surface energy and band edges", "of": {"face": "(1 0 1)", "terminations": ["Cd, with P at 0.84 Å beneath it as cut", "P, with Mg at 0.62 Å beneath it as cut"]}, "method": {"name": "r²SCAN on a slab", "program": "dft"}, "notes": ["The cut breaks 5.9 Cd–P (2.57 Å), 3.0 Mg–P (2.54 Å) and 3.0 Si–P (2.25 Å) bonds per nm², for the two new faces together.", "The slab's two sides differ, so its energy and stress are their means, and any pair of numbers is in the order of the terminations.", "The slab is bare and stoichiometric. A learned potential (PET-OMat) chose its cut.", "The remaining notes are on the crystal's structure and ground state.", "The gap in r²SCAN is typically 20 to 30% too narrow, by our tests."], "caution": "Some of these results are doubtful; see the notes after them.", "structure": {"cell": {"a": 5.702, "c": 10.355}, "sites": [["Mg", "2a", 0, 0, 0], ["Cd", "2c", 0, 0.5, 0.25], ["Si", "2b", 0, 0, 0.5], ["Si", "2d", 0, 0.5, 0.75], ["P", "8g", 0.2056, 0.253, 0.6231]], "relaxed_in": "r²SCAN", "starting_structure": "a calculated one from the Open Quantum Materials Database", "slab": {"atoms": 40, "thickness_A": 25.0, "surface_cell": {"a": 5.7, "b": 6.56, "gamma": 115.8}}}, "values": {"mean_surface_energy_J_per_m2": null, "ionisation_energy_eV": null, "electron_affinity_eV": null}, "ground_state": {"method": "r²SCAN", "program": "dft", "energy_above_hull_meV_per_atom": 0, "magnetic_order": "none"}, "notes_on_the_results": {"notes": ["As cut, the slab has an electric field inside, from a polar cut or from charge that passes between its sides, and it wasn't relaxed. Another termination of this face needn't have one. Such a field tilts a slab's levels, and makes its energy depend on its thickness. So its figures are unreliable, and none is given as a value."], "on_the_method": {"known_error": "None applies, since it gives no value."}}, "run_times": {"this_property": ["The learned potential PET-OMat, first guess at the structure, which DFT may not use (8 atoms): 11 s on 4 vCPUs (Intel Xeon).", "The learned potential PET-OMat, screening and relaxations of candidate slabs, 3 runs (at most 128 atoms): from 91 s (1 face) to 5.0 min (14 faces) on 16 vCPUs (AMD EPYC), summing to 8.0 min.", "r²SCAN single point, 28 runs: from 13 s (32 atoms, 16 k-points, cell with vacuum) to 5.2 min (80 atoms, 54 k-points, cell with vacuum) on 16 vCPUs, summing to 29 min.", "r²SCAN single point, 6 runs: from 7 s (8 atoms, 96 k-points) to 30 s (24 atoms, 4 k-points, cell with vacuum) on 4 vCPUs, summing to 1.9 min.", "r²SCAN single point (48 atoms, 8 k-points, cell with vacuum): 4 s on one H100 GPU.", "r²SCAN relaxation in a fixed cell (24 atoms, 9 k-points, cell with vacuum, 5 steps): 62 s on 4 vCPUs (Intel Xeon Platinum 8375C).", "r²SCAN relaxation in a fixed cell, 10 runs (cell with vacuum): from 32 s (48 atoms, 6 k-points, 6 steps) to 6.7 min (80 atoms, 24 k-points, 12 steps) on 16 vCPUs (AMD EPYC), summing to 15 min.", "r²SCAN single point with band energies, 4 runs (cell with vacuum): from 55 s (40 atoms, 16 k-points, bands at 20 k-points) to 2.3 min (64 atoms, 15 k-points, bands at 22 k-points) on 16 vCPUs (AMD EPYC), summing to 6.5 min.", "r²SCAN single point with band energies (8 atoms, 4×4×4 k-mesh, bands at 1 k-point): 8 s on 4 vCPUs (AMD EPYC).", "HSE06 single point with band energies (8 atoms, 4×4×4 k-mesh, bands at 2 k-points): 12 s on 16 vCPUs (AMD EPYC).", "HSE06 single point, 5 runs (cell with vacuum): from 96 s (24 atoms, 4 k-points) to 51 min (48 atoms, 8 k-points) on 16 vCPUs (AMD EPYC), summing to 89 min.", "Together these used 40 vCPU-hours and 4 s of an H100.", "These runs were for 7 cuts of its faces together."]}}